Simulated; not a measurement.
{"formula": "SrZnAs2O7", "space_group": "P2_1/c", "property": "Seebeck coefficient against doping and temperature", "of": {"carriers": "electrons"}, "method": {"name": "Boltzmann equation at a constant relaxation time, on r²SCAN's bands with spin–orbit coupling", "program": "The DFT code and BoltzTraP2 26.3.1", "known_error": "In our only tests with gaps over 1 eV in r²SCAN, on three oxides and TiCoSb, whose gaps reach 2.2 eV, it fell short of all 14 measured coefficients, typically by a third. Our checks add no k-points between the lines that a note describes, so a value can occasionally be off by several times what they show, above all where many bands cross near an edge, as in a supercell."}, "notes": ["Each mass is that of one parabolic band with as many electrons and the same conductivity or Seebeck coefficient.", "The values without an axis are for grains of all orientations side by side. In so low a symmetry the axes are the conductivity's principal ones, which are found anew at each doping and temperature.", "While one sign of carrier conducts, the coefficient depends on how the relaxation time changes with energy, and not on its length. The second set of values has scattering in proportion to the density of states, which in doped crystals missed measurements by more, nearly always falling short, and sometimes had the wrong sign.", "The highest power factor is sought among the dopings of 10¹⁷ to 10²¹ per cm³ that give the coefficient the carriers' own sign, and leave the Fermi level within 0.5 eV of the gap.", "Doping only moves the Fermi level in the static crystal's bands, which is crude at 10²¹ per cm³. Phonon drag and polarons are left out, and whether the crystal can be so doped or so heated isn't calculated.", "The remaining notes are on the crystal's structure and ground state.", "The gap in r²SCAN is typically 20 to 30% too narrow, by our tests."], "caution": "Some of these results are doubtful; see the notes after them.", "structure": {"cell": {"a": 5.528, "b": 8.341, "c": 14.142, "beta": 111.89}, "sites": [["Sr", "4e", 0.0098, 0.17, 0.2185], ["Zn", "4e", 0.2719, 0.6437, 0.6099], ["As", "4e", 0.3417, 0.1941, 0.0142], ["As", "4e", 0.4166, 0.0233, 0.6616], ["O", "4e", 0.0979, 0.1725, 0.9009], ["O", "4e", 0.1737, 0.0463, 0.7023], ["O", "4e", 0.279, 0.0984, 0.1076], ["O", "4e", 0.3086, 0.6178, 0.7661], ["O", "4e", 0.3172, 0.1005, 0.5376], ["O", "4e", 0.3516, 0.6551, 0.4757], ["O", "4e", 0.4984, 0.1669, 0.3472]], "relaxed_in": "r²SCAN", "starting_structure": "a calculated one from the Materials Cloud three-dimensional crystals database, as copied in the data set Massive Atomic Diversity"}, "values": {"net_doping_per_cm3": [1e+18, 1e+19, 1e+20, 1e+21], "seebeck_coefficient_microvolt_per_K": {"300 K": [-388, -198, -62, null], "600 K": [-478, -283, -114, null], "900 K": [-533, -336, -155, null]}, "seebeck_coefficient_with_scattering_by_density_of_states_microvolt_per_K": {"300 K": [-342, -158, -38, null], "600 K": [-430, -236, -76, null], "900 K": [-481, -285, -110, null]}, "seebeck_coefficient_by_axis_microvolt_per_K": {"best conducting": {"300 K": [-387, -198, -62, null], "600 K": [-478, -284, -114, null], "900 K": [-533, -336, -156, null]}, "second": {"300 K": [-388, -198, -62, null], "600 K": [-478, -283, -114, null], "900 K": [-533, -336, -156, null]}, "third": {"300 K": [-388, -198, -62, null], "600 K": [-478, -283, -114, null], "900 K": [-532, -336, -155, null]}}, "conductivity_over_relaxation_time_1e18_per_ohm_m_s": {"300 K": [0.063, 0.62, 5.9, null], "600 K": [0.061, 0.6, 5.7, null], "900 K": [0.058, 0.58, 5.6, null]}, "conductivity_over_relaxation_time_by_axis_1e18_per_ohm_m_s": {"best conducting": {"300 K": [0.065, 0.65, 6.1, null], "600 K": [0.063, 0.62, 6.0, null], "900 K": [0.06, 0.6, 5.8, null]}, "second": {"300 K": [0.063, 0.62, 5.9, null], "600 K": [0.061, 0.6, 5.7, null], "900 K": [0.058, 0.58, 5.6, null]}, "third": {"300 K": [0.06, 0.6, 5.6, null], "600 K": [0.058, 0.58, 5.5, null], "900 K": [0.056, 0.56, 5.4, null]}}, "fermi_level_above_the_conduction_band_bottom_eV": {"300 K": [-0.05, 0.02, 0.17, null], "600 K": [-0.16, -0.03, 0.16, null], "900 K": [-0.29, -0.1, 0.13, null]}, "conductivity_mass_in_electron_masses": {"300 K": [0.45, 0.45, 0.48, null], "600 K": [0.47, 0.47, 0.49, null], "900 K": [0.48, 0.48, 0.5, null]}, "seebeck_mass_in_electron_masses": {"300 K": [0.44, 0.44, 0.45, null], "600 K": [0.44, 0.45, 0.45, null], "900 K": [0.45, 0.45, 0.46, null]}, "highest_power_factor_over_relaxation_time_1e10_W_per_m_K2_s": {"300 K": 2.7, "600 K": 7.6, "900 K": 14}, "doping_at_that_power_factor_per_cm3": {"300 K": 3e+19, "600 K": 7e+19, "900 K": 1e+20}, "seebeck_coefficient_at_that_power_factor_microvolt_per_K": {"300 K": -133, "600 K": -133, "900 K": -133}, "gap_of_these_bands_eV": 3.79}, "ground_state": {"method": "r²SCAN", "program": "dft", "energy_above_hull_meV_per_atom": 0, "magnetic_order": "none"}, "notes_on_the_results": {"notes": ["The bands have a gap of 3.79 eV, against a gap of 3.79 eV without spin–orbit coupling.", "The sums count the calculated bands' states within 1.2 eV of the band edges, with BoltzTraP2's limit on the Fermi function's argument (fd._FD_XMAX) set to 60. For the second set, our script finds the mean squared velocity at each energy in bins of 0.005 meV, on up to eight randomly shifted k-meshes.", "BoltzTraP2 interpolated the bands from 495 k-points that symmetry leaves distinct, and misses further points near the edges by about 1 meV. The crystal's lattice planes lie up to 13.1 Å apart, so each k-point near a band edge was put on a line of 16 across the zone, at right angles to those planes. As a check, the sums were repeated with lines of half as many, and with a Fourier series that is smoother from one line to the next, each time with other random shifts. That changes the given tables of Seebeck coefficients and conductivities by 2% or less, with a coefficient's size taken as at least 86 μV/K and at most 500.", "A null Seebeck coefficient at one doping is where the Fermi level would lie over 0.5 eV beyond the gap, which wasn't calculated."]}, "run_times": {"this_property": ["r²SCAN+SOC single point with band energies, 3 runs (44 atoms, 16 k-points): from 78 s (bands at 22 k-points) to 3.5 min (bands at 60 k-points) on 16 vCPUs (Intel Xeon), summing to 8.1 min.", "r²SCAN+SOC single point with band energies, 4 runs (44 atoms, 16 k-points): from 7.3 min to 16 min (both of those: bands at 98 k-points) on 16 vCPUs (Intel Xeon), summing to 40 min.", "BoltzTraP2, band interpolation and Boltzmann transport, 3 runs (44 atoms, 30 bands): from 17 s (251 irreducible k-points) to 28 s (495 irreducible k-points) on 4 vCPUs (AMD EPYC), summing to 69 s.", "Together these used 13 vCPU-hours."]}}